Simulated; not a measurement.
{"material": "amorphous Al₂O₃ on InAlAs₂", "family": "amorphous insulators on silicon, germanium and other cubic channels", "design": {"channel": "InAlAs2", "host": "Al", "guest": null, "share": 0.1, "nitrogen": 0}, "what": "one periodic stack of amorphous Al₂O₃ and InAlAs₂(001), with two interfaces", "formula": "Al92In24As40O114", "method": "A stack is periodic, with two abrupt interfaces on InAlAs₂(001), and has no native oxide, interlayer, hydrogen or fixed charge. Both of the channel's faces end in Al and In. The insulator has just enough extra anions to take the electrons of the faces' cut bonds. The channel is an unstrained, ordered cell of eight atoms, and not a random alloy. The insulator was melted and quenched between the faces by the learned potential PET-MAD, with every mass set to 25 u, under restraints that keep the channel whole, its back bonds free of anions, the anions apart and the film unpolarised. Then r²SCAN relaxed it for up to about eight steps at one k-point, with the channel's inner planes held, and lined up the two sides by the potentials at their atoms. The insulator's edges are medians over 6 cells of the glass alone, which PET-MAD quenched and r²SCAN relaxed. They are from PBE0 with 1/ε∞ of exact exchange, in one snapshot of PET-MAD's zero-point and 300 K vibrations. The channel's edges are HSE06's at r²SCAN's lattice, with the valence edge raised as spin–orbit coupling raises r²SCAN's. The code is our DFT code, but for the channel's lattice and spin–orbit shift and the glass's ε∞, which are VASP's.", "check_against_measurements": {"summary": "This method failed its check, against internal photoemission from one group on 12 channels and photoemission from seven groups on silicon. Between channels, a change in the insulator's conduction edge over the channel's valence edge was 0.68 eV off (root mean square), where 0.5 was allowed and predicting no change gives 0.70. A change of insulator was 0.69 eV off for electrons, against 0.64, and 0.87 for holes, against 0.92. Without silica, both were about twice as far off as predicting no change. Against internal photoemission, the conduction edges of insulators other than silica lay 0.5 eV too low on silicon, on average, and 0.5 eV too high on germanium. Barriers for holes were 0.7 eV too high on average, and Al₂O₃'s and HfO₂'s on silicon 0.9 to 2.3 eV too high. Nine of the alloy channels weren't compared, SiGe among them. The channel's gap, which the barrier for electrons subtracts, is unchecked, as are the density, the permittivity and the bonds.", "properties": {}}, "caveats": ["The potential feels no long-range field, and it sets where the ions near the interface end up, and so the interface's dipole. Melting eight pairs again in r²SCAN moved their mean barriers by up to 0.7 eV, and the standard errors leave that out.", "A stack has a gap if r²SCAN gives it over 0.3 eV at its one k-point. The others are averaged in, and the mean is unsound if they are the majority.", "By our own rule, a cell is partly crystallised if its cations' strongest Bragg peak is over half a perfect crystal's. Glassy ones have 0.15 to 0.4 of it, and some lie between.", "The hybrid's gaps of these glasses can miss those of real films by about 2 eV either way. Silica's is 9.9 eV against a measured 8.9 (Afanas'ev and Stesmans, 2000)."], "against_photoemission": "In this design's mean, the insulator's conduction edge over the channel's valence edge is 0.31 eV below one group's measured value, and the barrier for holes is 1.51 eV above what follows from that group's gap of the insulator.", "this_stack": {"electron_barrier_ev": 1.606, "hole_barrier_ev": 4.283, "r2scan_gap_at_one_k_point_ev": 1.871}, "mean_of_all_stacks": {"electron_barrier_ev": 1.977, "hole_barrier_ev": 3.912, "percent_with_a_gap": 100.0}, "partly_crystallised": false, "strongest_bragg_peak_of_the_cations": 0.219, "mean_atom_of_the_channel_faces": {"bonds_to_insulator_anions": 2.25, "bonds_to_insulator_cations": 0.5, "bonds_along_the_face": 0.0, "share_with_under_four_bonds": 0.062}, "largest_force_left_ev_angstrom": 0.072, "quench_ps": 14.1, "structure_from_learned_potential": {"lattice_angstrom": [[11.771, 0.0, 0.0], [0.0, 11.771, 0.0], [0.0, 0.0, 32.478]], "sites_fractional": [["Al", 0.9642, 0.9603, 0.4598], ["In", 0.2909, 0.2746, 0.4456], ["Al", 0.9922, 0.4822, 0.4494], ["In", 0.2651, 0.7848, 0.4581], ["Al", 0.5182, 0.9851, 0.4464], ["In", 0.7606, 0.2708, 0.4579], ["Al", 0.4953, 0.515, 0.4588], ["In", 0.7436, 0.7413, 0.4407], ["As", 0.1228, 0.3733, 0.4059], ["As", 0.3985, 0.1204, 0.4071], ["As", 0.1092, 0.8817, 0.4111], ["As", 0.3722, 0.6344, 0.4094], ["As", 0.61, 0.379, 0.4122], ["As", 0.8942, 0.1311, 0.4156], ["As", 0.6227, 0.8763, 0.3951], ["As", 0.8951, 0.6212, 0.4052], ["Al", 0.0012, 0.2501, 0.364], ["In", 0.2486, 0.0016, 0.3632], ["Al", 0.0057, 0.7543, 0.3623], ["In", 0.2512, 0.5072, 0.3622], ["Al", 0.5066, 0.2529, 0.3628], ["In", 0.765, 0.015, 0.3627], ["Al", 0.4925, 0.7465, 0.3618], ["In", 0.7466, 0.4961, 0.363], ["As", 0.1142, 0.125, 0.3171], ["As", 0.3858, 0.375, 0.3171], ["As", 0.1142, 0.625, 0.3171], ["As", 0.3858, 0.875, 0.3171], ["As", 0.6142, 0.125, 0.3171], ["As", 0.8858, 0.375, 0.3171], ["As", 0.6142, 0.625, 0.3171], ["As", 0.8858, 0.875, 0.3171], ["Al", 0.0, 0.0, 0.2718], ["In", 0.25, 0.25, 0.2718], ["Al", 0.0, 0.5, 0.2718], ["In", 0.25, 0.75, 0.2718], ["Al", 0.5, 0.0, 0.2718], ["In", 0.75, 0.25, 0.2718], ["Al", 0.5, 0.5, 0.2718], ["In", 0.75, 0.75, 0.2718], ["As", 0.1142, 0.375, 0.2265], ["As", 0.3858, 0.125, 0.2265], ["As", 0.1142, 0.875, 0.2265], ["As", 0.3858, 0.625, 0.2265], ["As", 0.6142, 0.375, 0.2265], ["As", 0.8858, 0.125, 0.2265], ["As", 0.6142, 0.875, 0.2265], ["As", 0.8858, 0.625, 0.2265], ["Al", 0.0, 0.25, 0.1812], ["In", 0.25, 0.0, 0.1812], ["Al", 0.0, 0.75, 0.1812], ["In", 0.25, 0.5, 0.1812], ["Al", 0.5, 0.25, 0.1812], ["In", 0.75, 0.0, 0.1812], ["Al", 0.5, 0.75, 0.1812], ["In", 0.75, 0.5, 0.1812], ["As", 0.1142, 0.125, 0.1359], ["As", 0.3858, 0.375, 0.1359], ["As", 0.1142, 0.625, 0.1359], ["As", 0.3858, 0.875, 0.1359], ["As", 0.6142, 0.125, 0.1359], ["As", 0.8858, 0.375, 0.1359], ["As", 0.6142, 0.625, 0.1359], ["As", 0.8858, 0.875, 0.1359], ["Al", 0.0064, 0.997, 0.0885], ["In", 0.2499, 0.2502, 0.0879], ["Al", 0.002, 0.4984, 0.0892], ["In", 0.2489, 0.7494, 0.0909], ["Al", 0.509, 0.9959, 0.0921], ["In", 0.7572, 0.2427, 0.0902], ["Al", 0.4978, 0.5007, 0.0929], ["In", 0.7539, 0.7487, 0.0883], ["As", 0.1222, 0.3839, 0.0413], ["As", 0.392, 0.1128, 0.0469], ["As", 0.1105, 0.8618, 0.0399], ["As", 0.3979, 0.6338, 0.0481], ["As", 0.6094, 0.3693, 0.0516], ["As", 0.9014, 0.129, 0.0424], ["As", 0.6281, 0.8885, 0.0445], ["As", 0.8871, 0.619, 0.0433], ["Al", 0.983, 0.2804, 0.996], ["In", 0.2959, 0.9448, 0.0087], ["Al", 0.0005, 0.7236, 0.9892], ["In", 0.248, 0.5393, 0.0018], ["Al", 0.519, 0.2307, 0.005], ["In", 0.7877, 0.9855, 0.9973], ["Al", 0.5084, 0.7653, 0.0003], ["In", 0.7361, 0.492, 0.0042], ["O", 0.1919, 0.7518, 0.6474], ["O", 0.9241, 0.0041, 0.7528], ["Al", 0.3434, 0.2553, 0.9292], ["O", 0.959, 0.3632, 0.6461], ["O", 0.9093, 0.0914, 0.8564], ["Al", 0.7037, 0.2771, 0.694], ["Al", 0.7061, 0.1843, 0.9285], ["O", 0.5812, 0.6421, 0.4558], ["O", 0.5279, 0.0689, 0.8031], ["Al", 0.9892, 0.8696, 0.761], ["O", 0.5337, 0.7983, 0.8484], ["O", 0.8845, 0.9665, 0.6114], ["Al", 0.5036, 0.6136, 0.5553], ["Al", 0.7661, 0.6823, 0.7708], ["Al", 0.9644, 0.6773, 0.614], ["O", 0.3332, 0.3544, 0.5656], ["Al", 0.4839, 0.3901, 0.8486], ["Al", 0.5344, 0.7596, 0.4847], ["O", 0.1262, 0.6337, 0.9698], ["Al", 0.863, 0.7945, 0.9287], ["O", 0.6374, 0.1321, 0.5703], ["O", 0.6376, 0.4162, 0.8475], ["O", 0.8037, 0.3911, 0.6978], ["O", 0.7972, 0.9752, 0.5439], ["O", 0.8863, 0.7561, 0.7564], ["O", 0.7926, 0.5473, 0.939], ["Al", 0.1971, 0.1364, 0.6215], ["Al", 0.8251, 0.0054, 0.8837], ["Al", 0.8896, 0.4877, 0.6648], ["O", 0.414, 0.5774, 0.5956], ["Al", 0.2407, 0.0219, 0.7081], ["O", 0.7917, 0.9214, 0.6985], ["Al", 0.155, 0.5197, 0.679], ["O", 0.2905, 0.8711, 0.7067], ["Al", 0.5389, 0.6358, 0.76], ["O", 0.4465, 0.723, 0.6575], ["O", 0.0456, 0.1772, 0.7912], ["O", 0.2716, 0.9028, 0.5136], ["Al", 0.7771, 0.6344, 0.576], ["Al", 0.9272, 0.9026, 0.5637], ["O", 0.3759, 0.3107, 0.7156], ["Al", 0.169, 0.2405, 0.814], ["O", 0.1307, 0.7397, 0.5038], ["O", 0.1492, 0.1703, 0.7101], ["O", 0.8681, 0.3699, 0.9846], ["O", 0.4017, 0.8435, 0.9779], ["O", 0.2377, 0.1077, 0.5722], ["Al", 0.9509, 0.2118, 0.8327], ["O", 0.0031, 0.4574, 0.9137], ["O", 0.6872, 0.9897, 0.6334], ["O", 0.9195, 0.8868, 0.89], ["O", 0.084, 0.8816, 0.5798], ["Al", 0.5968, 0.0479, 0.6713], ["O", 0.6069, 0.3645, 0.7231], ["O", 0.4493, 0.7281, 0.5281], ["Al", 0.4065, 0.2541, 0.6657], ["Al", 0.6537, 0.5618, 0.8336], ["O", 0.7039, 0.1292, 0.7048], ["O", 0.73, 0.7612, 0.9103], ["O", 0.1858, 0.5561, 0.8854], ["O", 0.4136, 0.3022, 0.975], ["O", 0.5445, 0.9192, 0.6996], ["Al", 0.4732, 0.3731, 0.7508], ["O", 0.5951, 0.6116, 0.8834], ["Al", 0.3202, 0.6132, 0.7559], ["O", 0.9636, 0.3578, 0.5585], ["Al", 0.0513, 0.8682, 0.8643], ["O", 0.8894, 0.8458, 0.9787], ["Al", 0.4041, 0.8661, 0.8452], ["O", 0.9587, 0.6884, 0.9365], ["Al", 0.835, 0.0597, 0.7137], ["Al", 0.0851, 0.327, 0.9087], ["O", 0.248, 0.5474, 0.5293], ["O", 0.495, 0.9487, 0.5542], ["O", 0.3976, 0.5118, 0.8623], ["O", 0.1416, 0.9922, 0.7521], ["O", 0.7873, 0.5344, 0.5348], ["O", 0.3125, 0.8095, 0.5915], ["O", 0.9389, 0.1691, 0.705], ["Al", 0.6775, 0.7952, 0.8615], ["O", 0.4513, 0.3817, 0.6401], ["O", 0.2662, 0.1202, 0.8231], ["O", 0.6709, 0.2895, 0.6417], ["O", 0.4329, 0.9957, 0.8719], ["O", 0.452, 0.3335, 0.9001], ["O", 0.0901, 0.728, 0.8727], ["Al", 0.3183, 0.6769, 0.624], ["Al", 0.0692, 0.606, 0.9166], ["O", 0.5238, 0.6087, 0.8119], ["O", 0.2945, 0.1237, 0.9209], ["O", 0.8692, 0.7557, 0.5747], ["Al", 0.3913, 0.0639, 0.7858], ["O", 0.274, 0.2453, 0.644], ["Al", 0.1176, 0.6119, 0.5318], ["O", 0.0208, 0.5323, 0.5002], ["O", 0.6266, 0.6512, 0.5871], ["O", 0.8496, 0.5698, 0.6188], ["O", 0.0574, 0.1889, 0.6269], ["O", 0.1341, 0.3803, 0.6977], ["Al", 0.8046, 0.876, 0.6442], ["Al", 0.7285, 0.299, 0.8576], ["O", 0.6083, 0.6891, 0.9751], ["Al", 0.6979, 0.2644, 0.5813], ["O", 0.3813, 0.4196, 0.4717], ["O", 0.6973, 0.9491, 0.8591], ["Al", 0.2998, 0.4788, 0.9012], ["Al", 0.133, 0.8732, 0.5278], ["O", 0.7426, 0.6883, 0.8258], ["Al", 0.3074, 0.2085, 0.5437], ["O", 0.6707, 0.7992, 0.5], ["Al", 0.4641, 0.6532, 0.8588], ["O", 0.687, 0.7707, 0.6575], ["Al", 0.5933, 0.4149, 0.6349], ["O", 0.4449, 0.8647, 0.4639], ["O", 0.0554, 0.8793, 0.8096], ["Al", 0.7055, 0.4937, 0.7155], ["Al", 0.5871, 0.6702, 0.6411], ["O", 0.6192, 0.1875, 0.9703], ["O", 0.3489, 0.0853, 0.7363], ["O", 0.0169, 0.5818, 0.6743], ["O", 0.4395, 0.5208, 0.7459], ["Al", 0.1941, 0.8794, 0.6172], ["O", 0.2268, 0.2832, 0.5048], ["O", 0.7816, 0.054, 0.9334], ["O", 0.9185, 0.7722, 0.6546], ["Al", 0.477, 0.4205, 0.9485], ["Al", 0.6656, 0.4432, 0.5319], ["O", 0.0069, 0.944, 0.5121], ["O", 0.6827, 0.5503, 0.7668], ["O", 0.2387, 0.6356, 0.7984], ["O", 0.7835, 0.308, 0.9093], ["Al", 0.3436, 0.4411, 0.609], ["Al", 0.6611, 0.617, 0.9329], ["O", 0.361, 0.5158, 0.9482], ["O", 0.2242, 0.6193, 0.7139], ["Al", 0.578, 0.049, 0.852], ["O", 0.8215, 0.598, 0.7064], ["O", 0.1772, 0.9588, 0.8644], ["O", 0.0566, 0.7917, 0.7203], ["O", 0.2335, 0.3488, 0.9136], ["O", 0.7169, 0.308, 0.5215], ["O", 0.8287, 0.1944, 0.5942], ["O", 0.0377, 0.2452, 0.9489], ["Al", 0.2109, 0.6657, 0.8487], ["Al", 0.9544, 0.2749, 0.6009], ["Al", 0.7257, 0.937, 0.4995], ["O", 0.6464, 0.7478, 0.7466], ["Al", 0.1835, 0.9669, 0.8057], ["O", 0.4646, 0.3289, 0.8015], ["Al", 0.3841, 0.8609, 0.5465], ["O", 0.6055, 0.4758, 0.9551], ["Al", 0.2915, 0.0542, 0.8757], ["Al", 0.6698, 0.8383, 0.7057], ["O", 0.4331, 0.1717, 0.5205], ["Al", 0.5353, 0.0782, 0.5357], ["O", 0.8375, 0.2992, 0.8233], ["Al", 0.911, 0.4443, 0.5223], ["O", 0.3376, 0.74, 0.8639], ["O", 0.3299, 0.9227, 0.8021], ["Al", 0.2309, 0.2945, 0.7274], ["O", 0.0683, 0.6318, 0.5813], ["Al", 0.038, 0.108, 0.7439], ["Al", 0.2949, 0.4167, 0.517], ["O", 0.8277, 0.9078, 0.4611], ["O", 0.2223, 0.3301, 0.7786], ["O", 0.0792, 0.2735, 0.8573], ["O", 0.6222, 0.5376, 0.6662], ["Al", 0.9368, 0.6995, 0.703], ["O", 0.5416, 0.5129, 0.517], ["O", 0.4901, 0.1381, 0.6621], ["O", 0.2511, 0.5317, 0.6376], ["O", 0.4243, 0.7273, 0.7449], ["Al", 0.1881, 0.7623, 0.7007], ["Al", 0.7626, 0.0532, 0.5907], ["O", 0.6461, 0.1724, 0.8751], ["Al", 0.8649, 0.421, 0.9332], ["O", 0.6361, 0.4091, 0.5831], ["Al", 0.4291, 0.8192, 0.7019], ["Al", 0.0423, 0.2615, 0.6761], ["O", 0.8845, 0.3958, 0.4707], ["O", 0.2056, 0.0032, 0.6508], ["O", 0.6126, 0.0344, 0.4866]]}, "structure_after_r2scan": {"lattice_angstrom": [[11.771, 0.0, 0.0], [0.0, 11.771, 0.0], [0.0, 0.0, 32.478]], "sites_fractional": [["Al", 0.9596, 0.9592, 0.4604], ["In", 0.288, 0.2725, 0.4458], ["Al", 0.9873, 0.4811, 0.4504], ["In", 0.2602, 0.7809, 0.4588], ["Al", 0.5134, 0.9828, 0.4474], ["In", 0.7572, 0.2681, 0.458], ["Al", 0.4904, 0.513, 0.4587], ["In", 0.7399, 0.7377, 0.4417], ["As", 0.1191, 0.3709, 0.4074], ["As", 0.3977, 0.12, 0.4073], ["As", 0.1068, 0.8806, 0.412], ["As", 0.368, 0.6335, 0.4096], ["As", 0.6076, 0.3774, 0.4128], ["As", 0.8916, 0.1297, 0.4161], ["As", 0.6208, 0.8746, 0.3963], ["As", 0.8938, 0.6212, 0.4062], ["Al", 0.0, 0.249, 0.3639], ["In", 0.2471, 0.9999, 0.3637], ["Al", 0.0049, 0.7535, 0.3625], ["In", 0.2478, 0.5033, 0.3625], ["Al", 0.5057, 0.2525, 0.3626], ["In", 0.7628, 0.0127, 0.3628], ["Al", 0.4913, 0.7454, 0.362], ["In", 0.7457, 0.4953, 0.3636], ["As", 0.1142, 0.125, 0.3171], ["As", 0.3858, 0.375, 0.3171], ["As", 0.1142, 0.625, 0.3171], ["As", 0.3858, 0.875, 0.3171], ["As", 0.6142, 0.125, 0.3171], ["As", 0.8858, 0.375, 0.3171], ["As", 0.6142, 0.625, 0.3171], ["As", 0.8858, 0.875, 0.3171], ["Al", 0.0, 0.0, 0.2718], ["In", 0.25, 0.25, 0.2718], ["Al", 0.0, 0.5, 0.2718], ["In", 0.25, 0.75, 0.2718], ["Al", 0.5, 0.0, 0.2718], ["In", 0.75, 0.25, 0.2718], ["Al", 0.5, 0.5, 0.2718], ["In", 0.75, 0.75, 0.2718], ["As", 0.1142, 0.375, 0.2265], ["As", 0.3858, 0.125, 0.2265], ["As", 0.1142, 0.875, 0.2265], ["As", 0.3858, 0.625, 0.2265], ["As", 0.6142, 0.375, 0.2265], ["As", 0.8858, 0.125, 0.2265], ["As", 0.6142, 0.875, 0.2265], ["As", 0.8858, 0.625, 0.2265], ["Al", 0.0, 0.25, 0.1812], ["In", 0.25, 0.0, 0.1812], ["Al", 0.0, 0.75, 0.1812], ["In", 0.25, 0.5, 0.1812], ["Al", 0.5, 0.25, 0.1812], ["In", 0.75, 0.0, 0.1812], ["Al", 0.5, 0.75, 0.1812], ["In", 0.75, 0.5, 0.1812], ["As", 0.1142, 0.125, 0.1359], ["As", 0.3858, 0.375, 0.1359], ["As", 0.1142, 0.625, 0.1359], ["As", 0.3858, 0.875, 0.1359], ["As", 0.6142, 0.125, 0.1359], ["As", 0.8858, 0.375, 0.1359], ["As", 0.6142, 0.625, 0.1359], ["As", 0.8858, 0.875, 0.1359], ["Al", 0.0059, 0.9955, 0.0883], ["In", 0.2486, 0.2517, 0.0887], ["Al", 0.0011, 0.4985, 0.0889], ["In", 0.2495, 0.7492, 0.0903], ["Al", 0.5077, 0.9958, 0.0916], ["In", 0.7573, 0.2421, 0.0903], ["Al", 0.4982, 0.4999, 0.0921], ["In", 0.7524, 0.7498, 0.0884], ["As", 0.1202, 0.3817, 0.0408], ["As", 0.388, 0.1134, 0.0473], ["As", 0.1082, 0.8604, 0.0394], ["As", 0.3991, 0.6342, 0.0469], ["As", 0.6076, 0.3654, 0.0509], ["As", 0.8998, 0.1267, 0.0422], ["As", 0.6249, 0.8862, 0.0432], ["As", 0.8845, 0.6191, 0.0433], ["Al", 0.98, 0.2766, 0.996], ["In", 0.2892, 0.9502, 0.0071], ["Al", 0.9973, 0.7212, 0.9889], ["In", 0.2457, 0.5384, 0.0024], ["Al", 0.5161, 0.2266, 0.0048], ["In", 0.7856, 0.9824, 0.9971], ["Al", 0.5025, 0.7676, 0.9978], ["In", 0.7354, 0.4891, 0.0044], ["O", 0.1846, 0.7442, 0.6486], ["O", 0.9184, 0.0009, 0.7528], ["Al", 0.3396, 0.2503, 0.9296], ["O", 0.9559, 0.3525, 0.6447], ["O", 0.9019, 0.0893, 0.8556], ["Al", 0.7001, 0.2738, 0.6935], ["Al", 0.7013, 0.1789, 0.9277], ["O", 0.5767, 0.6398, 0.4566], ["O", 0.525, 0.0614, 0.8019], ["Al", 0.9842, 0.8666, 0.7619], ["O", 0.5304, 0.7939, 0.8479], ["O", 0.8785, 0.961, 0.6122], ["Al", 0.4963, 0.6094, 0.5558], ["Al", 0.7621, 0.6718, 0.7664], ["Al", 0.9555, 0.6765, 0.6139], ["O", 0.3306, 0.3489, 0.5663], ["Al", 0.4783, 0.3852, 0.8488], ["Al", 0.5296, 0.7573, 0.4855], ["O", 0.1226, 0.6306, 0.9701], ["Al", 0.8599, 0.7904, 0.9282], ["O", 0.6316, 0.1283, 0.5709], ["O", 0.6311, 0.411, 0.8463], ["O", 0.7982, 0.3937, 0.696], ["O", 0.792, 0.9719, 0.5446], ["O", 0.8773, 0.7615, 0.7573], ["O", 0.7884, 0.5429, 0.9391], ["Al", 0.1932, 0.1281, 0.6215], ["Al", 0.8211, 0.0001, 0.8829], ["Al", 0.8881, 0.4752, 0.6616], ["O", 0.4084, 0.5729, 0.5967], ["Al", 0.234, 0.0151, 0.7087], ["O", 0.7835, 0.918, 0.6988], ["Al", 0.1464, 0.513, 0.6799], ["O", 0.2834, 0.8652, 0.7073], ["Al", 0.5298, 0.6306, 0.76], ["O", 0.4399, 0.718, 0.6586], ["O", 0.0399, 0.1736, 0.7911], ["O", 0.2658, 0.8977, 0.515], ["Al", 0.7689, 0.6306, 0.5764], ["Al", 0.9211, 0.8995, 0.5642], ["O", 0.3706, 0.3042, 0.7157], ["Al", 0.1637, 0.2358, 0.8141], ["O", 0.126, 0.7336, 0.5051], ["O", 0.143, 0.1626, 0.7101], ["O", 0.8652, 0.366, 0.9844], ["O", 0.3945, 0.8472, 0.9769], ["O", 0.2338, 0.1028, 0.5722], ["Al", 0.9453, 0.2094, 0.8324], ["O", 0.9987, 0.4526, 0.9137], ["O", 0.6809, 0.9848, 0.6337], ["O", 0.918, 0.8844, 0.8902], ["O", 0.0773, 0.8753, 0.5809], ["Al", 0.5916, 0.0431, 0.6717], ["O", 0.6024, 0.3585, 0.7228], ["O", 0.4434, 0.7247, 0.5288], ["Al", 0.4009, 0.2486, 0.6658], ["Al", 0.6467, 0.556, 0.8301], ["O", 0.6991, 0.1261, 0.7046], ["O", 0.7305, 0.7547, 0.9077], ["O", 0.1814, 0.5507, 0.8859], ["O", 0.4104, 0.298, 0.975], ["O", 0.5378, 0.9147, 0.6998], ["Al", 0.4678, 0.3671, 0.7508], ["O", 0.5936, 0.6068, 0.8817], ["Al", 0.3122, 0.6047, 0.7565], ["O", 0.9585, 0.3511, 0.5583], ["Al", 0.0487, 0.8631, 0.8649], ["O", 0.8864, 0.8426, 0.9781], ["Al", 0.4009, 0.8606, 0.8446], ["O", 0.9551, 0.6843, 0.9366], ["Al", 0.8288, 0.0553, 0.714], ["Al", 0.0805, 0.3224, 0.9087], ["O", 0.2424, 0.5417, 0.5319], ["O", 0.4881, 0.9443, 0.5564], ["O", 0.3934, 0.5071, 0.8632], ["O", 0.1343, 0.9862, 0.7525], ["O", 0.7817, 0.53, 0.5359], ["O", 0.306, 0.803, 0.5928], ["O", 0.9332, 0.1645, 0.7048], ["Al", 0.6758, 0.787, 0.8592], ["O", 0.4453, 0.3764, 0.6404], ["O", 0.2618, 0.1157, 0.8233], ["O", 0.6675, 0.2864, 0.6414], ["O", 0.4294, 0.9912, 0.8708], ["O", 0.4474, 0.3279, 0.9], ["O", 0.0881, 0.724, 0.8738], ["Al", 0.3119, 0.671, 0.6252], ["Al", 0.0657, 0.6018, 0.9172], ["O", 0.5127, 0.6043, 0.8116], ["O", 0.2914, 0.1179, 0.9214], ["O", 0.8609, 0.7519, 0.5757], ["Al", 0.3871, 0.0584, 0.7857], ["O", 0.2679, 0.2365, 0.6451], ["Al", 0.112, 0.6066, 0.5333], ["O", 0.0154, 0.5282, 0.5015], ["O", 0.6194, 0.6466, 0.5878], ["O", 0.8429, 0.5657, 0.6195], ["O", 0.053, 0.1788, 0.6263], ["O", 0.1282, 0.3719, 0.6971], ["Al", 0.798, 0.8713, 0.6449], ["Al", 0.7226, 0.2948, 0.8569], ["O", 0.6005, 0.6939, 0.971], ["Al", 0.6934, 0.2606, 0.5808], ["O", 0.3761, 0.4185, 0.4722], ["O", 0.6949, 0.9429, 0.8576], ["Al", 0.2948, 0.4733, 0.9015], ["Al", 0.1269, 0.8675, 0.5287], ["O", 0.7369, 0.6808, 0.8226], ["Al", 0.3037, 0.2038, 0.5438], ["O", 0.6659, 0.7958, 0.5016], ["Al", 0.4607, 0.6485, 0.8593], ["O", 0.6808, 0.7661, 0.6578], ["Al", 0.5872, 0.4104, 0.6351], ["O", 0.4401, 0.8623, 0.4647], ["O", 0.0514, 0.8744, 0.8103], ["Al", 0.6972, 0.4903, 0.7159], ["Al", 0.58, 0.6664, 0.6418], ["O", 0.6154, 0.1833, 0.9697], ["O", 0.3418, 0.0796, 0.7366], ["O", 0.0041, 0.5705, 0.678], ["O", 0.4316, 0.5139, 0.7457], ["Al", 0.187, 0.8712, 0.6182], ["O", 0.2238, 0.2794, 0.5052], ["O", 0.7761, 0.0485, 0.9323], ["O", 0.9116, 0.7659, 0.656], ["Al", 0.4732, 0.4168, 0.9486], ["Al", 0.6593, 0.4396, 0.5321], ["O", 0.0011, 0.9386, 0.5131], ["O", 0.6679, 0.5408, 0.7676], ["O", 0.2309, 0.6281, 0.799], ["O", 0.7779, 0.3037, 0.9087], ["Al", 0.3377, 0.437, 0.6094], ["Al", 0.657, 0.6127, 0.9317], ["O", 0.3557, 0.5099, 0.9485], ["O", 0.2157, 0.6114, 0.7146], ["Al", 0.5755, 0.0421, 0.8509], ["O", 0.8078, 0.6041, 0.7155], ["O", 0.1745, 0.9533, 0.8646], ["O", 0.0513, 0.7848, 0.7217], ["O", 0.2292, 0.3426, 0.9133], ["O", 0.7133, 0.305, 0.5223], ["O", 0.8234, 0.1884, 0.5941], ["O", 0.0335, 0.24, 0.9486], ["Al", 0.207, 0.6601, 0.8494], ["Al", 0.9512, 0.2644, 0.5996], ["Al", 0.7217, 0.933, 0.5], ["O", 0.6357, 0.7403, 0.7458], ["Al", 0.1791, 0.9607, 0.8059], ["O", 0.4573, 0.3237, 0.8016], ["Al", 0.3778, 0.8563, 0.5479], ["O", 0.6, 0.4757, 0.9555], ["Al", 0.2881, 0.049, 0.8759], ["Al", 0.6628, 0.8333, 0.7062], ["O", 0.4283, 0.165, 0.5204], ["Al", 0.53, 0.0722, 0.5367], ["O", 0.8322, 0.297, 0.8228], ["Al", 0.9053, 0.44, 0.5228], ["O", 0.334, 0.7352, 0.8637], ["O", 0.3253, 0.9177, 0.8017], ["Al", 0.2257, 0.2868, 0.7271], ["O", 0.06, 0.6259, 0.5828], ["Al", 0.0317, 0.1032, 0.7442], ["Al", 0.2908, 0.4128, 0.5177], ["O", 0.8241, 0.9041, 0.4619], ["O", 0.2151, 0.324, 0.7779], ["O", 0.0735, 0.2697, 0.8572], ["O", 0.6162, 0.5338, 0.6666], ["Al", 0.929, 0.696, 0.7051], ["O", 0.5357, 0.51, 0.5174], ["O", 0.4867, 0.1348, 0.6624], ["O", 0.2438, 0.5254, 0.6384], ["O", 0.4138, 0.7208, 0.7452], ["Al", 0.1823, 0.7553, 0.7019], ["Al", 0.7563, 0.0486, 0.5913], ["O", 0.6415, 0.1669, 0.8742], ["Al", 0.8598, 0.4163, 0.9331], ["O", 0.6292, 0.4047, 0.5832], ["Al", 0.4224, 0.8146, 0.7028], ["Al", 0.0391, 0.252, 0.6754], ["O", 0.8785, 0.3949, 0.471], ["O", 0.1995, 0.9958, 0.6512], ["O", 0.6074, 0.0294, 0.4881]]}, "definitions": "The barrier for holes is the channel's valence edge less the insulator's, and that for electrons is the insulator's conduction edge less the channel's. By our own rule, the glass's valence edge passes over one filled level for every 20 anions, which in oxides usually puts it 0.2 to 0.7 eV under the highest, and with nitrogen can put it further. Its conduction edge passes over up to as many empty levels that are spread over fewer than ten atoms.", "run_times": ["r²SCAN and HSE06 on the channel's crystal in our DFT code (8 atoms): 322 s on 16 vCPUs (Intel Xeon).", "melt, quench and vibrations of the glass with PET-MAD, 6 runs (125 atoms): 1,840 to 2,189 s each on 4 vCPUs (Intel Xeon).", "r²SCAN relaxation of the glass in our DFT code, 6 runs (125 atoms): 111 to 282 s each on 16 vCPUs (AMD EPYC, Intel Xeon).", "levels of the glass in our DFT code, once with HSE06 and twice with dielectric-dependent PBE0, 6 runs (125 atoms): 141 to 354 s each on 16 vCPUs (AMD EPYC, Intel Xeon).", "melt and quench of the insulator on the channel with PET-MAD, 10 runs (270 atoms): 709 to 1,705 s each on 16 vCPUs (AMD EPYC, Intel Xeon).", "r²SCAN relaxation of the stack in our DFT code, 10 runs (270 atoms): 122 to 547 s each on 16 vCPUs (AMD EPYC, Intel Xeon)."]}